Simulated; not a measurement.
{"film": "amorphous In–Ga–Zn oxide (In:Ga:Zn = 2:1:3)", "defect": "an oxygen vacancy", "method": "Plane-wave PAW DFT in VASP 6.6.1, with the potentials In_d, Ga_d_GW, Zn, O and H, at 450 eV, in a periodic amorphous cell of about 72 metal atoms, made self-consistent at the one k-point (¼, ¼, ¼). Each run begins with a rough one in PBEsol, which in a charged cell gives a BRMIX warning, as it starts from neutral atoms. Every run is a single point at a structure that r²SCAN relaxed in our DFT code, in a cell that a learned potential had quenched. A defect's structure is a minimum from a search about one site. It needn't be the lowest there, nor its charge the stable one. The cell has one defect for about 100 O, and a uniform background cancels any charge. Its O are matched to the perfect film's by the least movement, which also names any vacant site, and a distance from the defect is from the nearest of that site and its H. r²SCAN and LAK are meta-GGAs, and HSE06 is a screened hybrid. A quadrupole coupling, as NMR sees it, is C_Q = eQV_zz/h, where V_zz is the largest principal value in size of the electric field gradient at the nucleus, with the atoms at rest and no spin. η is that tensor's asymmetry, from 0 to 1, and near 1 the sign of C_Q means little. Q is 2.85783 for ²H, −25.58 for ¹⁷O, 772 for ¹¹⁵In, 107 for ⁷¹Ga and 122 for ⁶⁷Zn, in mb (Pyykkö, Mol. Phys. 116, 1328, 2018), the last good to 8%. The cores are frozen, so their polarisation is left out. The atoms described are any H, any hydroxyl's O, the nearest metal to any H on metal and, where electrons are trapped, the nearby metal or pair of metals whose spheres gain most s electrons in r²SCAN. Beside an H, those must also match the metals that hold the electrons in our DFT code. If that leaves no O or no metal, the most changed one is added, which is that within 4 Å whose 1s level the defect moves most, up or down. In, Ga and Zn count as bonded to O within 2.65, 2.35 and 2.5 Å, and to H within 2.45, 2.2 and 2.25, and H to O within 1.3.", "film's_making": "The film is modelled by 7 cubic, periodic and stoichiometric cells of 162 atoms, with no surface and no hydrogen of their own. A learned potential cooled each from a melt, at 10 K/ps from 1,900 to 700 K, at no pressure. 3 more of this film's cells were dropped for beginning to crystallise. r²SCAN relaxed the cells to zero pressure, though a cube keeps a shear stress of about 1 GPa, and aged them: it put a vacancy (neutral, and +2) or a proton at each O, or a hydride beside each metal atom, relaxed, undid that and relaxed again, and kept any form that was over 0.04 eV lower with no O–O or metal–metal bond. A wider search can still find lower ones. A sputtered or ALD film isn't made so, and its structure may differ.", "known_errors": "Against PySCF's r²SCAN with all electrons in 11 small molecules, the gradients at In, Ga and Zn were on average 10 to 12% too small with the usual potentials, and 2 to 4% with semicore ones, which free the next s and p shells. With either they were about 4% too small at O, and 3% too large at H. In four cells of amorphous InGaZnO₄, semicore potentials raised In's by 10%, Ga's by 9% and Zn's by 4%. No value here is corrected for that. In five defects' cells with the usual potentials, a cutoff of 600 eV or four k-points moved an element's in r²SCAN by under 1% on average. No larger cell was tried, and no second code has repeated a film.", "lab_check": "Against seven measured couplings of Zn, Ga and O in crystalline oxides and hydroxides, r²SCAN's median miss was 20%, which misses our bar of 15%, LAK's 20% and HSE06's 18%. r²SCAN's were 20 to 26% too small at three Ga, 43% at the one Zn, and up to 17% too large at three O. With semicore potentials, which we tried afterwards, its median miss was 18%. We found none at In or H, or in a film.", "series": "Quadrupole couplings: oxygen vacancies in amorphous In–Ga–Zn oxide (In:Ga:Zn = 2:1:3)", "cell": {"name": "cell 2, site 127", "atoms_with_no_defect": "In24 Ga12 Zn36 O90", "side_Å": 12.63, "film's_density_g/cm³": 6.06}, "charge": "0", "metals_about_the_vacant_site_in_the_perfect_film": "InGaZn2", "atoms_within_4_Å_of_the_defect_or_described_below,_by_their_numbers_in_this_cell,_xyz_in_Å": "the vacant site: 0.00 0.00 0.00; Ga 27: -0.34 0.56 -1.53; In 0: 1.85 -0.16 0.07; Zn 71: -0.19 0.91 1.76; O 134: 1.47 1.30 -1.54; O 148: -1.33 -1.80 1.19; O 87: -2.13 1.04 1.10; Zn 39: 0.31 -2.57 0.38; O 138: -2.31 -0.27 -1.37; Ga 26: -2.66 -0.72 0.46; O 129: 1.88 1.05 2.00; O 88: -1.43 2.08 -1.60; O 72: 1.71 -1.89 1.68; O 130: 2.01 -2.11 -1.07; O 124: -0.16 2.86 1.39; O 149: -0.91 -2.78 -1.34; Zn 69: -1.73 2.70 0.20; O 150: -0.39 -0.19 -3.32; O 135: -0.54 -0.16 3.45; Zn 37: -1.71 -1.65 -2.67; In 4: 1.81 -0.60 3.38; O 101: 3.92 -0.34 -0.06", "about_this_form": ["In r²SCAN this form's highest filled level lies over the conduction edge or within 0.3 eV of it, so in a larger cell the band may take its electrons."], "nuclei": [{"nucleus": "¹⁷O of atom 138", "is": "the most changed O within 4 Å", "neighbours_(and_how_many_O_each_metal_has)": "Ga at 1.92 Å (5 O), Zn at 1.98 Å (5 O), Zn at 1.98 Å (4 O), Ga at 2.14 Å (4 O)", "from_the_defect_Å": 2.7, "in_the_perfect_film": "Ga at 1.90 Å (5 O), Zn at 1.91 Å (5 O), Zn at 1.92 Å (4 O)", "moved_from_there_Å": 0.3, "in_the_perfect_film_in_r²SCAN": {"C_Q_MHz": 4.65, "η": 0.46}, "C_Q_MHz": {"r²SCAN": 2.88, "LAK": 2.85, "HSE06": 2.91}, "η": {"r²SCAN": 0.2, "LAK": 0.21, "HSE06": 0.27}}, {"nucleus": "¹¹⁵In of atom 0", "is": "a metal with a share of the trapped electrons", "neighbours": "O at 2.08, 2.21, 2.26, 2.28 and 2.37 Å; nearest metal Ga at 2.80 Å", "from_the_defect_Å": 1.86, "in_the_perfect_film": "O at 2.03, 2.11, 2.21, 2.23, 2.23 and 2.37 Å; nearest metal Zn at 2.88 Å", "moved_from_there_Å": 0.25, "s_electrons_gained_in_r²SCAN": 0.07, "in_the_perfect_film_in_r²SCAN": {"C_Q_MHz": -308, "η": 0.42}, "C_Q_MHz": {"r²SCAN": -237, "LAK": -249, "HSE06": -258}, "η": {"r²SCAN": 0.17, "LAK": 0.15, "HSE06": 0.15}}, {"nucleus": "⁷¹Ga of atom 27", "is": "a metal with a share of the trapped electrons", "neighbours": "O at 1.88, 1.94, 1.95 and 2.14 Å; nearest metal In at 2.80 Å", "from_the_defect_Å": 1.66, "in_the_perfect_film": "O at 1.84, 1.85, 1.88 and 1.89 Å; nearest metal Zn at 2.97 Å", "moved_from_there_Å": 0.31, "s_electrons_gained_in_r²SCAN": 0.06, "in_the_perfect_film_in_r²SCAN": {"C_Q_MHz": 15.5, "η": 0.39}, "C_Q_MHz": {"r²SCAN": -12.0, "LAK": -12.3, "HSE06": -12.6}, "η": {"r²SCAN": 0.53, "LAK": 0.38, "HSE06": 0.46}}], "other_atoms_within_4_Å": {"columns": "the atom (and its neighbours), its distance from the defect in Å, C_Q in MHz in the perfect film in r²SCAN, the same here in r²SCAN, LAK and HSE06, and η here in r²SCAN", "rows": ["Zn 71 (4 O) 1.99 11.4 29.0 28.9 28.3 0.01", "O 134 (In2Ga) 2.50 4.96 -5.87 -5.38 -6.08 0.82", "O 148 (InGaZn) 2.54 5.21 5.16 4.86 5.39 0.14", "O 87 (GaZn3, was Ga2Zn2) 2.61 3.50 -1.70 -1.63 -1.82 0.68", "Zn 39 (5 O, was 6 O) 2.62 19.0 20.4 20.8 20.3 0.12", "Ga 26 (5 O) 2.79 -16.7 15.2 15.2 15.6 0.23", "O 129 (In2Zn2) 2.93 2.69 -3.17 -3.02 -3.13 0.90", "O 88 (GaZn3) 2.99 -2.60 1.78 1.71 -1.81 0.96", "O 72 (In2Zn2) 3.05 2.67 3.35 3.06 3.48 0.44", "O 130 (In3Zn) 3.10 2.79 2.87 2.71 3.07 0.63", "O 124 (InZn3) 3.18 3.22 2.87 2.77 2.95 0.42", "O 149 (InZn3) 3.21 -2.95 -3.28 -3.16 -3.38 0.76", "Zn 69 (4 O) 3.21 -11.4 18.1 18.4 18.2 0.20", "O 150 (InGaZn2) 3.34 -4.12 -3.51 -3.29 -3.74 0.94", "O 135 (In2GaZn, was GaZn2) 3.49 -3.46 -2.46 -2.35 -2.52 0.24", "Zn 37 (4 O) 3.57 23.8 26.3 26.8 26.7 0.44", "In 4 (6 O, was 5 O) 3.88 152 128 128 137 0.52", "O 101 (In4) 3.93 -1.65 -1.38 -1.28 -1.46 0.68"]}, "run_times": ["r²SCAN ground state, with core levels and field gradients, in VASP, 2 runs (161 to 162 atoms): 594 to 1,687 s each on 16 vCPUs (AMD EPYC, Intel Xeon).", "LAK ground state, with core levels and field gradients, in VASP (161 atoms): 528 s on 16 vCPUs (Intel Xeon).", "HSE06 ground state, with core levels and field gradients, in VASP (161 atoms): 2,535 s on 16 vCPUs (AMD EPYC)."]}